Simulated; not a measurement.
{"formula": "SrZrBr6", "space_group": "C2/m", "property": "band gap", "method": {"name": "HSE06, without phonons or spin–orbit coupling, but for the values that name the coupling", "program": "dft", "known_error": "In our tests on 150 semiconductors to which it gave 1 to 4 eV, HSE06 missed the measured gap by 0.3 eV on average, and was up to about 1 eV too narrow in ionic ones."}, "notes": ["HSE06's band edges were sought on its k-mesh, at points where the ground state's bands lie at or near their edges, and where its own levels pointed to a narrower gap. So a place that symmetry doesn't fix is usually taken from those bands, and is only rough.", "The change that spin–orbit coupling makes to the gap is from HSE06 made self-consistent with it.", "In our tests on 16 gaps under 4 eV, HSE06 with the coupling was 0.2 eV narrower than measured on average, and it can be 1 eV narrower in an ionic crystal.", "Coordinates of k are in the reciprocal axes of the conventional cell."], "values": {"band_gap_eV": 3.65, "gap_type": "indirect", "valence_top_at": "Γ", "conduction_bottom_at": "zone-boundary point k = (0, 1, 0)", "least_direct_gap_eV": 3.79, "least_direct_gap_at": "near k = (0.33, 1, −0.33)", "band_gap_with_spin_orbit_eV": 3.52, "least_direct_gap_with_spin_orbit_eV": 3.72}, "structure": {"cell": {"a": 7.147, "b": 11.414, "c": 6.908, "beta": 106.28}, "sites": [["Sr", "2a", 0, 0, 0], ["Zr", "2d", 0, 0.5, 0.5], ["Br", "4i", 0.2475, 0, 0.7099], ["Br", "8j", 0.2023, 0.3349, 0.7355]], "relaxed_in": "r²SCAN+rVV10", "starting_structure": "a calculated one from the Alexandria database"}, "ground_state": {"method": "r²SCAN+rVV10", "program": "dft", "energy_above_hull_meV_per_atom": 41, "band_gap_eV": 2.93, "magnetic_order": "none"}, "run_times": {"this_property": ["HSE06 single point with band energies, 2 runs (8 atoms): 11 s (3×3×3 k-mesh, bands at 8 k-points) and 15 s (36 k-points, bands at 6 k-points) on 16 vCPUs (Intel Xeon).", "r²SCAN+SOC single point with band energies (8 atoms, 3×3×3 k-mesh, with a search for the band edges over many further k-points): 8 s on 16 vCPUs (Intel Xeon).", "HSE06+SOC single point with band energies (8 atoms, 3×3×3 k-mesh, bands at 1 k-point): 17 s on 16 vCPUs (AMD EPYC).", "r²SCAN single point, 2 runs (8 atoms): 7 s (32 k-points) and 15 s (160 k-points) on 4 vCPUs (Intel Xeon).", "r²SCAN single point with band energies, 2 runs (8 atoms, 32 k-points): 17 s (bands at 51 k-points) and 27 s (bands at 64 k-points) on 4 vCPUs (Intel Xeon).", "Together these used 18 vCPU-minutes."]}}